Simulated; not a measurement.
{"material": "A free film of tetragonal (P4₂/nmc) Hf0.5Zr0.5O2 with (101) faces, 2 layers of cations thick, at its crystal's own lattice, bare", "series": ["A free film of tetragonal (P4₂/nmc) Hf0.5Zr0.5O2 with (101) faces, at its crystal's own lattice, bare. What changes is the thickness.", "A free film of a compound in the phase tetragonal (P4₂/nmc) with (101) faces, 2 layers of cations thick, at its crystal's own lattice, bare. What changes is the compound.", "A free film of Hf0.5Zr0.5O2 with faces that come from the fluorite cube's {111}, 2 layers of cations thick, at its crystal's own lattice, bare. What changes is the phase and its face.", "A free film of tetragonal (P4₂/nmc) Hf0.5Zr0.5O2 with (101) faces, 2 layers of cations thick, bare. What changes is the strain.", "A free film of tetragonal (P4₂/nmc) Hf0.5Zr0.5O2 with (101) faces, 2 layers of cations thick, at its crystal's own lattice, with both faces ended alike. What changes is the ending."], "method": "Plane-wave PAW DFT in VASP 6.6.1, with static nuclei and a 600 eV cutoff, on a neutral periodic film of Hf4Zr4O16 with 14 Å of vacuum and a dipole correction. It was cut from the crystal's r²SCAN+rVV10 structure (indexed on a cell of 3.580, 3.580 and 5.181 Å at 90.0°, 90.0° and 90.0°), with a face of 7.159 × 7.243 Å at 60.4°. Hf and Zr fill alternate planes, which cross the film. Energies are on a 1×2 k-mesh that is shifted off Γ. Levels are on a 2×2 one with Γ, which can miss a band's edge, and so are HSE06's energies, as differences from r²SCAN+rVV10's. One-shot HSE06 is HSE06's energy and levels on r²SCAN+rVV10's orbitals, without self-consistency. There is no vibrational energy, substrate or electrode. The learned potential PET-MAD, with an electrostatic term of ours, relaxed 522 arrangements of a face on 1 cut between the layers of cations, with the inside held, and then 10 whole films. It also relaxed 4 starts made from the forms that like films take at another thickness or strain, in a smaller cell or in a like compound, or from its own with Hf and Zr exchanged. With steps from PET-MAD, r²SCAN+rVV10 relaxed 4 structures, and this is the lowest that keeps the phase. The others ended +0.00, +0.03 and +0.03 eV from it. No larger cell was searched, and no other phase unless this film or a like one fell into it. Every atom was free, with no symmetry. The other functionals' values are single points on that structure and on its crystal's. By our own marks, a film keeps its phase if at most a twentieth of its middle layers' bonds break, as few are new, and as vectors they lie within 0.3 Å of the crystal's on average, and keep 40% of the differences between their lengths. A bond that moves by over 1.2 Å counts as broken.", "known_errors": ["r²SCAN+rVV10's bare surface energies, as means over Wulff shapes, against 17 measured on oxides, nearly all by calorimetry on powders: 28% off on average (our mark is 25%), and 7 are too large in size; the changes between them are 79% off (mark 50%), and 37 of 49 go the right way. This missed our marks. The measurements disagree too: monoclinic ZrO2 has 3.45 J/m² by its heat of solution (Radha et al., 2009), and 1.93 by that of adsorbing water (Drazin and Castro, 2015).", "r²SCAN+rVV10's shifts of the outer atoms, against 18 from diffraction on TiO2, Al2O3, MgO and ZnO: 64% off on average (our mark is 40%), and 12 are too large in size; 16 of 18 have the right sign. This missed our marks.", "The crystals' ionisation energies in HSE06, one-shot or self-consistent, against 9 from photoemission on oxides and GaN: 7% off on average (our mark is 10%), and 3 are too large in size; the changes between them are 71% off (mark 50%), and 24 of 27 go the right way. This missed our marks.", "A search with twice the effort, from another seed, found a lower form, by over 0.02 J/m², in 0 of 40 bare films that keep their phase. The largest gain was 0.00 J/m², or 0% of their mean surface energy.", "The records give the forms so found, but a film with no such start may have missed as much.", "In PBEsol, Quantum ESPRESSO's energies for each area differ from VASP's by 1.1% on average, in 82 of our bare films.", "On average over the 306 of our bare Hf0.5Zr0.5O2 films that had both, one-shot HSE06 differs from self-consistent HSE06 by 0.2% in the energy for each area, +0.05 eV (+0.6%) in the ionisation energy and +0.13 eV (+2.4%) in the gap."], "thickness_at_the_crystal's_density_nm": 0.59, "r²SCAN+rVV10_phase": "Of the 32 bonds that its middle has as cut, it has broken 0, and it has made 0 new. As vectors they lie 0.14 Å from the crystal's, and have 56% of the differences between their lengths. The coordination there is 6.4. So it keeps its phase.", "energies": {"about": "The film's energy over that of its crystal, for the area of its two faces, so it's their mean.", "surface_energy_J_per_m2": {"r²SCAN+rVV10": 1.434, "r²SCAN": 1.214, "PBEsol": 1.159, "LDA": 1.387, "one-shot HSE06": 1.123, "HSE06": 1.12, "spread_as_percent_of_the_main_value": 22}, "the_compound's_usual_phase": "monoclinic (P2₁/c)", "the_film's_energy_over_that_phase's_crystal_meV_per_cation": {"r²SCAN+rVV10": 1103.5, "r²SCAN": 967.8, "PBEsol": 921.8, "LDA": 1060.1, "one-shot HSE06": 915.8, "HSE06": 913.0}, "its_own_crystal's_part_of_that_meV_per_cation": {"r²SCAN+rVV10": 94.9, "r²SCAN": 114.1, "PBEsol": 106.6, "LDA": 84.7, "one-shot HSE06": 125.9, "HSE06": 124.8}}, "r²SCAN+rVV10_stress": {"about": "The film's stress beyond its crystal's, as the mean of its two faces. It's positive where a face would shrink, and x is along the cell's first axis.", "surface_stress_N_per_m": {"xx": 5.78, "yy": 5.34, "xy": -0.01}}, "levels_eV": {"the_top's_vacuum_over_the_bottom's": {"r²SCAN+rVV10": -0.04, "r²SCAN": -0.04, "PBEsol": -0.04, "LDA": -0.03, "HSE06": -0.03}, "about_the_edges": "Against the vacuum beside each face. The film's own edges are its last filled and first empty levels, wherever in the film they lie. The crystal's edges are those of the bulk, placed by the mean potential at the middle layers' cations, so they leave out surface states and confinement.", "the_film's_own_edges": {"r²SCAN+rVV10": {"top": {"ionisation_energy": 7.13, "electron_affinity": 2.66}, "bottom": {"ionisation_energy": 7.17, "electron_affinity": 2.7}, "gap": 4.48}, "one-shot HSE06": {"top": {"ionisation_energy": 7.87, "electron_affinity": 2.16}, "bottom": {"ionisation_energy": 7.91, "electron_affinity": 2.2}, "gap": 5.71}, "HSE06": {"top": {"ionisation_energy": 7.81, "electron_affinity": 2.22}, "bottom": {"ionisation_energy": 7.85, "electron_affinity": 2.25}, "gap": 5.59}}, "the_crystal's_edges": {"r²SCAN+rVV10": {"top": {"ionisation_energy": 7.66, "electron_affinity": 2.84}, "bottom": {"ionisation_energy": 7.7, "electron_affinity": 2.88}, "gap": 4.82}, "one-shot HSE06": {"top": {"ionisation_energy": 8.37, "electron_affinity": 2.33}, "bottom": {"ionisation_energy": 8.41, "electron_affinity": 2.37}, "gap": 6.03}, "HSE06": {"top": {"ionisation_energy": 8.34, "electron_affinity": 2.4}, "bottom": {"ionisation_energy": 8.37, "electron_affinity": 2.43}, "gap": 5.94}}}, "r²SCAN+rVV10_structure": {"about": "Coordinations are Hoppe's effective ones, with their weighted bond lengths. An anion's charge is Bader's, with its hydrogens'. A face's anions are those down to 1.2 Å under its outer layer of cations.", "space_group_within_0.05_A": "Pm", "its_cut_leaves_two_like_faces": true, "the_crystal": {"coordination": 6.7, "bond_A": 2.15, "bader_charge_e": 2.68, "anions": ["8 O on 4 cations at 2.22 Å, -1.34 e"]}, "layers_of_cations_from_the_top": {"coordination": [6.4, 6.4], "bond_A": [2.167, 2.166], "bader_charge_e": [2.67, 2.67]}, "spacings_between_them_A": [2.831], "their_changes_from_the_crystal's_percent": [-3.9], "each_face's_anions_and_any_foreign_ones_inside": {"top": ["4 O on 3 cations at 2.22 Å, -1.35 e", "4 O on 4 cations at 2.19 Å, -1.32 e"], "bottom": ["4 O on 3 cations at 2.22 Å, -1.35 e", "4 O on 4 cations at 2.18 Å, -1.32 e"]}, "cell_A": [[7.159, 0.0, 0.0], [3.58, 6.297, 0.0], [0.0, 0.0, 18.5]], "fractional_positions": {"O": "0.9635 0.5738 0.6213; 0.4636 0.5738 0.6213; 0.4779 0.0450 0.6150; 0.9779 0.0451 0.6150; 0.6259 0.2489 0.5400; 0.1260 0.2490 0.5400; 0.1465 0.7080 0.5320; 0.6464 0.7081 0.5320; 0.2942 0.9122 0.4687; 0.7943 0.9122 0.4687; 0.8114 0.3778 0.4583; 0.3115 0.3779 0.4583; 0.9571 0.5866 0.3844; 0.4571 0.5867 0.3844; 0.4789 0.0431 0.3787; 0.9788 0.0431 0.3787", "Zr": "0.8069 0.8873 0.5804; 0.3069 0.8873 0.5804; 0.6422 0.2165 0.4258; 0.1421 0.2167 0.4258", "Hf": "0.7993 0.4022 0.5723; 0.2994 0.4022 0.5723; 0.1343 0.7322 0.4208; 0.6343 0.7322 0.4208"}}, "run_times": ["a crystal's r²SCAN+rVV10 relaxation in VASP, with steps from PET-MAD, 5 runs (12 to 24 atoms): 246 to 776 s each on 16 vCPUs (AMD EPYC, Intel Xeon).", "a search of the faces with the learned potential PET-MAD, 2 runs (24 atoms): 152 to 306 s each on 16 vCPUs (Intel Xeon).", "a film's r²SCAN+rVV10 relaxation in VASP, with steps from PET-MAD, 4 runs (24 atoms): 391 to 1,906 s each on 8 vCPUs (AMD EPYC, Intel Xeon).", "relaxations with the learned potential PET-MAD, 2 runs (24 atoms): 30 to 40 s each on 8 vCPUs (AMD EPYC, Intel Xeon).", "a film's single points in VASP, in r²SCAN+rVV10, r²SCAN, PBEsol and the LDA, with Bader's charges by critic2 (24 atoms): 464 s on 8 vCPUs (AMD EPYC).", "a film's one-shot HSE06 single point in VASP, after one in r²SCAN+rVV10 (24 atoms): 222 s on 16 vCPUs (Intel Xeon).", "a film's HSE06 single point in VASP, after one in r²SCAN+rVV10 (24 atoms): 1,219 s on 16 vCPUs (Intel Xeon).", "a crystal's single points in VASP, in r²SCAN+rVV10, r²SCAN, PBEsol and the LDA, with Bader's charges by critic2 (12 atoms): 261 s on 8 vCPUs (AMD EPYC).", "a crystal's one-shot HSE06 single point in VASP, after one in r²SCAN+rVV10, 3 runs (12 atoms): 203 to 313 s each on 8 vCPUs (AMD EPYC).", "a crystal's HSE06 single point in VASP, after one in r²SCAN+rVV10, 3 runs (12 atoms): 929 to 1,879 s each on 32 vCPUs (AMD EPYC).", "a crystal's single points in VASP, in r²SCAN+rVV10, r²SCAN, PBEsol and the LDA, with Bader's charges by critic2, 2 runs (12 atoms): 192 to 322 s each on 16 vCPUs (AMD EPYC)."]}